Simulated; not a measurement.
{"formula": "VW5Cr4", "space_group": "P4/mmm", "property": "orbital make-up of the electronic states", "method": {"name": "r²SCAN, with Löwdin's projections of the states", "program": "our DFT code", "known_error": "In our tests on 61 crystals, our DFT code and VASP agreed within 0.05 eV on a centre and 1 point on a share nine times in ten, but another choice of orbitals often changes a share by 10 to 60% of itself, and typically moves a centre by 0.1 eV, or by 0.3 for an early metal's d and 0.7 for a metal's p."}, "notes": ["Our DFT code projects the states on free atoms' orbitals, made orthogonal by Löwdin's method, and our own script averages over energy, so counts and shares are approximate.", "A shell's centre is the mean energy of the middle 80% of its filled states, over all its element's atoms, and its marks are the means around their 10% and 90% points. Its count includes its share of the bonds, so a formally empty shell has one too.", "Energies are from the Fermi level, and states are counted down to −17 eV. A shell may have gaps between its marks, so its centre is a mean and needn't be a level. Weight in a distant band can pull a mark far out, and the centre too.", "Densities of states are of both spins, and are converged to about 5%, except beside narrow peaks and in dips. Those at the Fermi level are averaged over about 0.1 eV, so beside a steep edge they take in its tail.", "The rest of the states lies in shells that aren't named, such as most elements' outer s, or in no orbital, as between the atoms. Most metals' empty p shells aren't projected on, so their neighbours' counts and shares take in part of that weight.", "These states are calculated without spin–orbit coupling, which would split W 5d.", "The remaining notes are on the crystal's structure and ground state.", "r²SCAN puts the magnetic metals Cr, Fe and Co too low in energy beside many of their compounds, so one that has been made can seem unstable, most of all where that element is among its competing phases."], "values": {"filled_shells": {"V 3d": {"electrons_per_atom": 3.9, "centre_eV": -1.98, "lower_mark_eV": -4.2, "upper_mark_eV": -0.6}, "W 5d": {"electrons_per_atom": 4.9, "centre_eV": -2.97, "lower_mark_eV": -4.9, "upper_mark_eV": -1.2}, "Cr 3d": {"electrons_per_atom": 5.2, "centre_eV": -2.3, "lower_mark_eV": -4.5, "upper_mark_eV": -0.8}}, "states_at_the_fermi_level_per_eV_per_atom": 0.53, "mean_states_per_eV_per_atom_in_ranges_from_the_fermi_level": {"−1.5 to 0 eV": 0.9, "−0.3 to 0 eV": 0.39, "0 to 0.3 eV": 0.57, "0 to 1.5 eV": 0.89}, "shares_at_the_fermi_level_percent": {"Cr 3d": 47, "W 5d": 23, "V 3d": 18, "the rest": 12}, "states_at_the_fermi_level_per_eV_per_atom_of_its_element": {"V 3d": 0.95, "W 5d": 0.25, "Cr 3d": 0.61}}, "structure": {"cell": {"a": 3.019, "c": 15.146}, "sites": [["V", "1a", 0, 0, 0], ["W", "1d", 0.5, 0.5, 0.5], ["W", "2h", 0.5, 0.5, 0.1031], ["W", "2h", 0.5, 0.5, 0.3016], ["Cr", "2g", 0, 0, 0.2018], ["Cr", "2g", 0, 0, 0.4006]], "relaxed_in": "r²SCAN", "starting_structure": "a calculated one from the Alexandria database"}, "ground_state": {"method": "r²SCAN", "program": "our DFT code", "energy_above_hull_meV_per_atom": 136, "magnetic_order": "none"}, "notes_on_the_results": {"notes": ["Within 1.5 eV of the Fermi level the density of states, per eV and atom and averaged over about 0.1 eV, is highest (1.96) at the upper end of that range. Within 1.5 eV of the Fermi level it is lowest (0.36) at −0.25 eV."]}, "run_times": {"this_property": ["Our DFT code, r²SCAN single point with density of states (10 atoms, 432 k-points, 2,420-point k-mesh for the density of states): 19 s on 16 vCPUs (AMD EPYC)."]}}